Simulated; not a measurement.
{"formula": "Hf5C4N", "space_group": "Immm", "property": "dilute substitutional solute", "of": {"solute": "Sn"}, "method": {"name": "r²SCAN supercell, relaxed in a fixed cell and corrected for its strain", "program": "dft", "known_error": "In pure non-magnetic metals, plain r²SCAN missed 22 measured heats of solution by 0.13 eV on average and up to 0.5, 32 changes of volume by 0.6 Å³ and up to 3.8, with transition metals' the worst, and 18 bindings with a vacancy by 0.07 eV and up to 0.2, and all three heats at saturation were 0.3 to 0.7 eV too high; no compound was checked."}, "notes": ["One atom of Sn took the place of one of Hf or C or N in a supercell of 60 atoms that repeats every 9.8 Å, and the atoms were relaxed in the fixed cell. Each of six unlike sites was calculated.", "An element's sites are numbered in the order in which the structure lists them.", "The values leave out spin–orbit coupling."], "structure": {"cell": {"a": 3.268, "b": 4.615, "c": 16.346}, "sites": [["Hf", "2a", 0, 0, 0], ["Hf", "4i", 0, 0, 0.2], ["Hf", "4i", 0, 0, 0.3982], ["C", "4j", 0.5, 0, 0.0986], ["C", "4j", 0.5, 0, 0.3018], ["N", "2d", 0.5, 0, 0.5]], "relaxed_in": "r²SCAN", "starting_structure": "a calculated one from the Alexandria database"}, "values": {"replaces": "Hf", "site": ["Hf", "4i", 0, 0, 0.3982], "heat_of_solution_from_its_element_eV": 3.78, "chemical_potential_of_the_replaced_atom_for_that_heat_from_its_element_eV": -2.23, "heat_of_solution_at_saturation_eV": 3.78, "change_of_volume_Å3_per_solute_atom": 1.9}, "ground_state": {"method": "r²SCAN", "program": "dft", "energy_above_hull_meV_per_atom": 0, "magnetic_order": "none"}, "notes_on_the_results": {"notes": ["Its heat of solution on Hf3 is 3.78 eV, counted from grey Sn (space group Fd-3m). That is for the growth of the host that favours the solute most, with a chemical potential, counted from the element at 0 K, of −2.23 eV for Hf, in equilibrium with elemental C and solid Hf₃C₂N from Alexandria. The heat would be 3.90 eV on Hf1, 4.02 eV on Hf2, 5.82 eV on C1, 5.86 eV on C2 and 5.90 eV on N, in the growth that favours each. So those differences needn't be site preferences. The Sn prefers the site of Hf3 to that of C1 by 3.95 eV where the host is grown poorest in Hf, and the site of Hf3 to that of C1 by 0.11 eV where it is poorest in C or N. None of the compounds of Sn that were calculated would form first in that growth, so the heat at saturation is the same. The higher the heat at saturation, the less dissolves. r²SCAN puts grey tin about 0.1 eV too low beside the metal, which raises a heat that is counted from it.", "With the Sn on Hf3, relaxing moves the nearest atoms: 4 C by 0.02 Å outwards on average; 2 N by 0.05 Å outwards. The Sn ends 0.09 Å off the site, and as nearest neighbours has 4 C at 2.25 to 2.30 Å and 2 N at 2.45 Å. By the cell's stress and the host's bulk modulus, each atom of Sn would swell the crystal by 1.9 Å³, or 15% of a mean atom's volume. This state has no moments, and no run started with one on the solute.", "On Hf1 the Sn would change the volume by +1.9 Å³, and has 4 C at 2.30 Å and 2 N at 2.36 Å. On Hf2 it would change the volume by +1.6 Å³, and has 6 C at 2.33 to 2.36 Å. On C1 it would change the volume by +20.2 Å³, and has 6 Hf at 2.55 Å. On C2 it would change the volume by +20.2 Å³, and has 6 Hf at 2.55 Å. On N it would change the volume by +21.9 Å³, and has 6 Hf at 2.55 Å.", "No site between the atoms was calculated. Each cell was relaxed again after the Sn had been pushed 0.3 Å off its place, so that no symmetry could hold it. That gained no more than 0.02 eV. A lower form may still have been missed. Zero-point motion and the entropy of vibrations are left out."]}, "run_times": {"this_property": ["Choice of a supercell: 3 s on 16 vCPUs (AMD EPYC).", "r²SCAN single point (10 atoms, 1,296 k-points): 1.7 min on 4 vCPUs (Intel Xeon 6975P-C).", "r²SCAN single point, 8 runs: from 20 s (10 atoms, 1,296 k-points) to 6.5 min (60 atoms, 216 k-points) on 16 vCPUs, summing to 34 min.", "r²SCAN relaxation in a fixed cell, 18 runs (60 atoms, 3×3×3 k-mesh): from 32 s to 2.1 min (both of those: 5 steps) on 16 vCPUs, summing to 23 min.", "Together these used 15 vCPU-hours.", "Its runs, timed or not, include those on the perfect crystal, but not any shared ones behind its elements' energies and its competing phases."]}}